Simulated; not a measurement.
{"formula": "Mg14ZnBi", "space_group": "Amm2", "property": "electric field gradients and quadrupole couplings", "method": {"name": "r²SCAN", "program": "dft", "known_error": "In our tests on 74 crystals, 83 quadrupole couplings of various elements lay typically 10% from the measured ones, and within 25% four times in five, though small ones can be far off."}, "notes": ["The gradients are for atoms at rest. Vzz is the tensor's principal value of largest size. A coupling is the size of eQVzz/h, for the isotope's tabulated quadrupole moment Q (Stone, IAEA, INDC(NDS)-0833, 2021, and for Bi arXiv:2503.19488). A site's number counts its element's sites in the structure's order. The gradients are calculated with harder PAW data than usual, which can change the gradients at elements other than Bi by about a tenth.", "Spin–orbit coupling is left out, which can move the gradients at and beside Bi. In our tests it moved some heavy elements' by next to nothing, and Bi's in Bi₂Se₃ by over half."], "caution": "Some of these results are doubtful; see the notes after them.", "values": {"sites": {"Mg1": {"Vzz_1e21_V_per_m2": 0.13, "asymmetry": 0.13, "isotope": "25Mg", "quadrupole_coupling_size_MHz": 0.632, "highest_NQR_line_MHz": 0.189}, "Mg2": {"Vzz_1e21_V_per_m2": null}, "Mg3": {"Vzz_1e21_V_per_m2": 0.52, "asymmetry": 0.26, "isotope": "25Mg", "quadrupole_coupling_size_MHz": 2.5, "highest_NQR_line_MHz": 0.739}, "Mg4": {"Vzz_1e21_V_per_m2": 0.17, "asymmetry": 0.11, "isotope": "25Mg", "quadrupole_coupling_size_MHz": 0.804, "highest_NQR_line_MHz": 0.241}, "Mg5": {"Vzz_1e21_V_per_m2": 0.2, "asymmetry": 0.55, "isotope": "25Mg", "quadrupole_coupling_size_MHz": 0.963, "highest_NQR_line_MHz": 0.274}, "Mg6": {"Vzz_1e21_V_per_m2": 0.71, "asymmetry": 0.92, "isotope": "25Mg", "quadrupole_coupling_size_MHz": 3.43, "highest_NQR_line_MHz": 0.918}, "Mg7": {"Vzz_1e21_V_per_m2": -0.36, "asymmetry": 1.0, "isotope": "25Mg", "quadrupole_coupling_size_MHz": 1.73, "highest_NQR_line_MHz": 0.457}, "Zn": {"Vzz_1e21_V_per_m2": 3.0, "asymmetry": 0.18, "isotope": "67Zn", "quadrupole_coupling_size_MHz": 8.86, "highest_NQR_line_MHz": 2.64}, "Bi": {"Vzz_1e21_V_per_m2": 6.16, "asymmetry": 0.78, "Vzz_axis": "along a", "isotope": "209Bi", "quadrupole_coupling_size_MHz": 62.9, "highest_NQR_line_MHz": 9.94}}}, "structure": {"cell": {"a": 10.222, "b": 6.451, "c": 10.899}, "sites": [["Mg", "2a", 0, 0, 0], ["Mg", "2a", 0, 0, 0.4987], ["Mg", "4c", 0.2452, 0, 0.6713], ["Mg", "4c", 0.2545, 0, 0.1686], ["Mg", "4d", 0, 0.2485, 0.2511], ["Mg", "4e", 0.5, 0.2486, 0.749], ["Mg", "8f", 0.2547, 0.2418, 0.92], ["Zn", "2b", 0.5, 0, 0.0069], ["Bi", "2b", 0.5, 0, 0.501]], "relaxed_in": "r²SCAN", "starting_structure": "a calculated one from the Alexandria database"}, "ground_state": {"method": "r²SCAN", "program": "dft", "energy_above_hull_meV_per_atom": 64, "magnetic_order": "none"}, "notes_on_the_results": {"notes": ["In 10²¹ V/m², Vzz comes out as +0.09 (asymmetry 0.95) at Mg2. That isn't given as a value, since it changes much with the k-points.", "At Bi, a coarser mesh of k-points changes the gradient by 7%.", "By Löwdin's projections, Bi's p orbital along the axis of Vzz holds 1.54 electrons, and the two across it 1.55 each on average. These counts move charge from anions to cations, so they compare only between sites with like neighbours, and to about 0.03 electron. In our tests an imbalance of under 0.2 electron followed the gradient poorly.", "At Mg1, Mg3, Mg4, Mg5, Mg6, Mg7 and Zn, a coarser mesh of k-points may change the gradient by up to a quarter, or by 0.04 × 10²¹ V/m² where it is small.", "Where the asymmetry is near 1, Vzz's sign and axis say little.", "The remaining notes are on the crystal's structure and ground state.", "Another structure of this formula, one from the Materials Project in space group P-6m2, lies 9 meV per atom below the crystal."]}, "run_times": {"this_property": ["r²SCAN single point with electric field gradients, 2 runs (16 atoms, 800 eV cutoff): 45 s (256 k-points) and 85 s (600 k-points) on 16 vCPUs (AMD EPYC).", "r²SCAN single point (16 atoms, 576 k-points): 43 s on 16 vCPUs (AMD EPYC).", "Together these used 46 vCPU-minutes."]}}